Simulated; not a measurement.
{"title": "The residual resistivity of amorphous Al5W", "composition, at.%": {"Al": 83.3, "W": 16.7}, "the perfect crystal": "Al5W (space group P6_322), P6_322 (182)", "series": ["The residual resistivity of amorphous W–Al", "The residual resistivity of Al5W (space group P6_322) as it loses its order", "The residual resistivity of amorphous aluminides"], "method": "The Kubo–Greenwood formula, summed by our own script on the levels and velocities of plane-wave PAW DFT in VASP 6.6.1, in r²SCAN, PBEsol and LDA, all on structures that PBEsol relaxed at 400 eV on 2×2×2 k-points. Each method has one self-consistent run on each cell, on 8 other inequivalent k-points, at 400 eV, with a Gaussian smearing of 0.1 eV and the PBE PAW datasets Al and W. The runs have no spin, and no moments were tried. A periodic cell conducts perfectly by itself, so each one's conductivity, as a mean over directions, was summed with an added scattering rate η of 0.1 to 0.5 eV (a Lorentzian's half width), and fitted to 1/(ρ + aη) + cη. The result is the cells' mean ρ, and the extrapolation is our own. The atoms are at rest, so it leaves out phonons, as well as grain boundaries, surfaces, spin–orbit coupling and localisation beyond the cell.", "structures found by": "Three glasses of 138 atoms in a cube were quenched on the learned potential PET-MAD-XS, which has no spin, with every mass set to 40 u. Each random packing was held at 4200 K for 4 ps, cooled to 1260 K at a fixed volume, in 20 ps, and then further at zero pressure. The learned potential PET-MAD relaxed its atoms, and PBEsol then relaxed those and its volume. That is a far faster quench than any real one, and a deposited film may be less dense, differently ordered, partly crystalline or of several phases.", "our tests": "We haven't tested the size of the glass's cell, or the speed of its quench.", "lab check": "This method missed its lab check on glasses. r²SCAN (or PBEsol, for one with moments) was off by a factor of 1.5 on average, where our limit for passing is 1.35, against the measured resistivities of 14 amorphous alloys of transition metals with Si, Al or N. It was too low for 12 of them, and sevenfold too low for the richest in Si. It also put two of Ti with Si in the wrong order, among three pairs that differ only in composition. All were of two elements, only one had N, and none had Cu, Ru, Rh, Ir, B, C, O or two transition metals.", "results": {"r²SCAN": {"the residual resistivity, in µΩ·cm": 148, "the same from each cell alone, µΩ·cm": [149, 137, 158], "the same from η of 0.2 to 0.6 eV, µΩ·cm": 150, "states at the Fermi level, per eV and atom": 0.37, "the perfect crystal's states there": 0.16, "energy over the perfect crystal, eV per atom": 0.221}, "PBEsol": {"the residual resistivity, in µΩ·cm": 144, "the same from each cell alone, µΩ·cm": [148, 131, 152], "the same from η of 0.2 to 0.6 eV, µΩ·cm": 144, "states at the Fermi level, per eV and atom": 0.4, "the perfect crystal's states there": 0.17, "energy over the perfect crystal, eV per atom": 0.198}, "LDA": {"the residual resistivity, in µΩ·cm": 144, "the same from each cell alone, µΩ·cm": [149, 131, 151], "the same from η of 0.2 to 0.6 eV, µΩ·cm": 144, "states at the Fermi level, per eV and atom": 0.4, "the perfect crystal's states there": 0.17, "energy over the perfect crystal, eV per atom": 0.197}}, "the methods' range, as % of their mean": 3, "each element's rough share of the states at the Fermi level within the atoms' spheres, in r²SCAN, %": {"Al": 31, "W": 69}, "the relaxed cells, in PBEsol": {"density, g/cm³": 5.41, "the perfect crystal's density, g/cm³": 5.83, "swelling over the perfect crystal with as many atoms, % by volume (unsure by 0.5 points or more)": 7.8, "shortest and typical distance from an atom of the first element to the nearest of the second, Å": {"W–W": [2.55, 2.74], "W–Al": [2.53, 2.61], "Al–Al": [2.48, 2.62]}}, "the first cell": {"vectors, Å": [[13.132, 0.0, 0.0], [0.0, 13.132, 0.0], [0.0, 0.0, 13.132]], "atoms, Å": [["Al", 10.95, 9.67, 2.41], ["Al", 6.18, 8.47, 11.63], ["Al", 11.46, 5.74, 0.52], ["Al", 1.06, 0.68, 5.24], ["Al", 1.22, 8.24, 11.7], ["Al", 1.03, 4.62, 0.21], ["Al", 4.47, 12.79, 6.38], ["Al", 7.13, 12.78, 1.71], ["Al", 0.34, 0.71, 2.38], ["Al", 12.62, 3.34, 11.42], ["Al", 5.9, 2.07, 6.96], ["Al", 8.77, 9.58, 11.44], ["Al", 2.22, 11.9, 12.75], ["Al", 2.85, 1.03, 1.28], ["Al", 8.38, 11.91, 12.48], ["Al", 12.36, 2.93, 1.28], ["Al", 2.13, 9.64, 9.54], ["Al", 1.48, 4.17, 8.61], ["Al", 6.04, 6.79, 9.59], ["Al", 11.07, 9.98, 7.25], ["Al", 0.13, 10.63, 11.41], ["Al", 7.19, 12.91, 6.78], ["Al", 0.41, 4.85, 2.83], ["Al", 11.45, 8.33, 11.76], ["Al", 8.38, 6.01, 8.4], ["Al", 7.95, 4.26, 11.81], ["Al", 3.01, 4.73, 4.47], ["Al", 1.28, 3.25, 5.89], ["Al", 3.58, 3.95, 6.98], ["Al", 11.29, 0.34, 4.16], ["Al", 11.88, 1.47, 6.43], ["Al", 7.2, 2.46, 2.51], ["Al", 3.98, 3.14, 9.74], ["Al", 12.8, 12.27, 0.39], ["Al", 4.06, 10.53, 11.45], ["Al", 1.72, 10.92, 4.92], ["Al", 4.13, 10.17, 6.37], ["Al", 3.22, 13.06, 3.83], ["Al", 1.87, 2.58, 3.33], ["Al", 8.05, 9.4, 3.86], ["Al", 3.49, 1.09, 11.54], ["Al", 8.1, 1.73, 5.11], ["Al", 10.93, 10.77, 10.35], ["Al", 12.63, 0.27, 10.63], ["Al", 6.14, 8.51, 1.95], ["Al", 0.86, 9.29, 7.03], ["Al", 11.02, 12.81, 8.55], ["Al", 10.62, 10.86, 4.73], ["Al", 8.05, 1.52, 12.94], ["Al", 0.11, 9.64, 0.71], ["Al", 4.27, 6.31, 6.02], ["Al", 5.65, 0.95, 9.35], ["Al", 5.08, 5.0, 11.25], ["Al", 5.94, 4.93, 7.71], ["Al", 8.01, 0.4, 10.34], ["Al", 10.37, 12.42, 1.85], ["Al", 5.53, 8.32, 4.55], ["Al", 3.64, 7.36, 2.84], ["Al", 3.53, 3.36, 12.89], ["Al", 6.13, 11.22, 4.73], ["Al", 12.9, 6.06, 11.26], ["Al", 8.58, 8.1, 6.76], ["Al", 3.96, 10.22, 3.48], ["Al", 7.25, 6.67, 0.34], ["Al", 6.34, 10.64, 7.78], ["Al", 4.92, 9.21, 9.35], ["Al", 4.49, 6.71, 0.28], ["Al", 9.77, 7.89, 0.62], ["Al", 3.08, 1.34, 7.96], ["Al", 12.45, 4.89, 5.7], ["Al", 10.25, 3.22, 5.34], ["Al", 10.27, 8.16, 4.7], ["Al", 7.48, 3.09, 9.33], ["Al", 3.62, 7.44, 10.96], ["Al", 10.26, 3.04, 12.87], ["Al", 3.16, 4.93, 1.87], ["Al", 0.82, 6.87, 4.42], ["Al", 0.95, 1.49, 12.67], ["Al", 5.75, 3.78, 5.03], ["Al", 5.93, 5.63, 2.98], ["Al", 2.15, 11.71, 7.43], ["Al", 2.2, 4.78, 11.01], ["Al", 3.21, 8.0, 7.72], ["Al", 9.09, 1.61, 7.72], ["Al", 8.82, 4.67, 1.36], ["Al", 1.39, 7.12, 1.06], ["Al", 8.76, 11.24, 8.82], ["Al", 7.06, 6.17, 5.57], ["Al", 12.31, 5.75, 8.57], ["Al", 8.5, 6.88, 3.0], ["Al", 2.0, 12.46, 10.11], ["Al", 10.01, 2.35, 2.67], ["Al", 4.42, 2.74, 2.86], ["Al", 12.18, 7.33, 2.62], ["Al", 5.93, 4.2, 0.66], ["Al", 8.52, 12.39, 3.96], ["Al", 10.56, 0.17, 12.31], ["Al", 12.34, 2.64, 8.82], ["Al", 12.17, 7.43, 6.6], ["Al", 10.17, 2.05, 10.31], ["Al", 10.15, 8.03, 9.19], ["Al", 0.55, 0.55, 8.11], ["Al", 4.52, 12.18, 1.45], ["Al", 3.32, 9.49, 0.76], ["Al", 12.84, 11.45, 3.33], ["Al", 10.31, 4.09, 8.09], ["Al", 10.39, 4.95, 10.69], ["Al", 9.77, 5.82, 5.84], ["Al", 5.81, 12.96, 11.97], ["Al", 8.48, 6.88, 11.13], ["Al", 10.83, 4.96, 3.33], ["Al", 4.38, 11.88, 9.1], ["Al", 8.47, 10.34, 1.49], ["Al", 6.13, 10.52, 0.13], ["Al", 5.8, 0.74, 4.18], ["W", 12.45, 2.71, 3.97], ["W", 8.06, 3.89, 6.79], ["W", 5.87, 8.05, 7.12], ["W", 13.12, 11.13, 8.84], ["W", 3.63, 1.96, 5.35], ["W", 6.61, 11.01, 10.56], ["W", 5.46, 1.56, 0.77], ["W", 5.96, 2.49, 11.55], ["W", 12.62, 8.6, 9.38], ["W", 2.74, 8.39, 5.16], ["W", 12.66, 11.89, 6.3], ["W", 1.47, 9.06, 2.92], ["W", 10.7, 10.52, 13.06], ["W", 7.64, 8.72, 9.22], ["W", 1.48, 6.86, 9.33], ["W", 8.37, 10.58, 6.2], ["W", 1.46, 2.06, 10.1], ["W", 8.24, 4.37, 3.94], ["W", 12.63, 9.22, 4.66], ["W", 1.61, 5.95, 6.7], ["W", 3.82, 5.71, 8.88], ["W", 9.8, 12.69, 6.29], ["W", 2.03, 11.52, 2.15]]}, "run_times": ["melting and quenching, on the learned potential PET-MAD-XS, 3 runs (138 atoms): 1,078 to 1,108 s each on 4 vCPUs (Intel Xeon).", "relaxations with the learned potential PET-MAD, and not DFT, 4 runs (138 to 192 atoms): 21 to 54 s each on 4 vCPUs (Intel Xeon).", "PBEsol relaxation, in VASP, 4 runs (138 to 192 atoms): 365 to 829 s each on 32 vCPUs (AMD EPYC, Intel Xeon).", "r²SCAN single point with optical matrix elements, in VASP, 6 runs (138 to 192 atoms): 506 to 1,509 s each on 32 vCPUs (AMD EPYC).", "PBEsol single point with optical matrix elements, in VASP, 6 runs (138 to 192 atoms): 248 to 1,129 s each on 32 vCPUs (AMD EPYC, Intel Xeon).", "LDA single point with optical matrix elements, in VASP, 6 runs (138 to 192 atoms): 244 to 675 s each on 32 vCPUs (AMD EPYC, Intel Xeon)."]}